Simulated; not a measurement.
{"formula": "Ba8GaGe2", "space_group": "C2/m", "property": "relaxed structure and formation energy", "method": {"name": "r²SCAN", "program": "dft", "known_error": "On alloys and other crystals with few anions or none in our tests, it missed measured formation enthalpies by 0.05 eV per atom and volumes by 1.5% on average. Its competing phases and elements may have used any of our builds. Put on one zero, their energies agreed within 0.13 meV per atom in nine of ten, but about one magnetic run in fifty ended in another state."}, "notes": ["A learned potential took the relaxation's first steps, and DFT finished it. No distortion of lower symmetry was looked for, except any that an order of spins or orbitals brings, so the crystal may be unstable against one.", "The hull is built from a list of measured and predicted phases of these elements, in the same method. Most of those were relaxed by a learned potential and then loosely by DFT, which in a few left the potential's cell as it was.", "A label such as Ba1 counts that element's sites, in the structure's order.", "The formation energy is relative to bcc Ba, α-Ga and diamond Ge.", "Our list of phases has no other structure of this formula, so none was compared."], "caution": "Some of these results are doubtful; see the notes after them.", "values": {"formation_energy_eV_per_atom": -0.39, "energy_above_hull_meV_per_atom": 50, "cohesive_energy_eV_per_atom": 2.84, "band_gap_eV": 0.0, "states_at_fermi_level_per_eV_per_atom": 0.28, "unenhanced_sommerfeld_coefficient_mJ_per_K2_per_mol_of_atoms": 0.67, "density_g_per_cm3": 4.62, "volume_Å3_per_atom": 42.96, "magnetic_order": "antiferromagnetic", "kind_of_order_is_decided_in_this_method": true, "net_moment_μB_per_formula_unit": 0.0, "dimensions_of_bonding": 3, "is_polar": false, "nearest_neighbours_Å": {"Ba–Ge": 3.28, "Ba–Ga": 3.45}, "neighbours": {"Ba1": "1 Ga at 3.58 Å, 10 Ba at 4.02 to 4.43 Å and 2 Ge at 4.05 Å", "Ba2": "3 Ge (1 at 3.43 and 2 at 3.53 Å), 1 Ga at 3.61 Å and 9 Ba at 3.81 to 4.52 Å", "Ba3": "3 Ge (1 at 3.28 and 2 at 3.57 Å) and 8 Ba at 3.81 to 4.25 Å", "Ba4": "2 Ga at 3.45 Å, 1 Ge at 3.51 Å and 7 Ba at 3.84 to 4.42 Å", "Ga": "8 Ba (4 at 3.45, 2 at 3.58 and 2 at 3.61 Å) [cube]", "Ge": "9 Ba (7 at 3.28 to 3.57 and 2 at 4.05 Å) [1 more Ba at 4.70 Å]"}, "lowest_mixture_of_other_formulas": [{"formula": "Ba2Ge", "space_group": "Pnma", "share_of_atoms": 0.545, "formation_energy_eV_per_atom": -0.64, "structure_is_from": "the Materials Project"}, {"formula": "Ba", "share_of_atoms": 0.26}, {"formula": "Ba8Ga7", "space_group": "P2_13", "share_of_atoms": 0.195, "formation_energy_eV_per_atom": -0.468, "structure_is_from": "the Materials Project"}], "energy_above_that_mixture_meV_per_atom": 50}, "structure": {"cell": {"a": 21.204, "b": 5.736, "c": 7.958, "beta": 102.42}, "sites": [["Ba", "4i", 0.0916, 0, 0.4346], ["Ba", "4i", 0.1657, 0, 0.9545], ["Ba", "4i", 0.291, 0, 0.6766], ["Ba", "4i", 0.46, 0, 0.1948], ["Ga", "2a", 0, 0, 0], ["Ge", "4i", 0.3033, 0, 0.2732]], "relaxed_in": "r²SCAN", "before_relaxation": {"source": "a calculated one from the Alexandria database", "space_group": "C2/m", "cell": {"a": 21.437, "b": 5.747, "c": 7.984, "beta": 103.77}, "sites": [["Ba", "4i", 0.0908, 0, 0.4364], ["Ba", "4i", 0.1663, 0, 0.9576], ["Ba", "4i", 0.2916, 0, 0.6756], ["Ba", "4i", 0.461, 0, 0.1985], ["Ga", "2a", 0, 0, 0], ["Ge", "4i", 0.3063, 0, 0.2743]]}}, "notes_on_the_results": {"notes": ["The states at the Fermi level are averaged over about 0.1 eV. Its bands overlap so little that this average may be what gives it most of them, so they and the Sommerfeld coefficient are only rough.", "DFT often gives a metal weak moments that the real one lacks, so this one's may not be real.", "It has no gap, as the valence and conduction bands overlap, by at least 0.15 eV."]}, "run_times": {"relaxation_and_ground_state": ["The learned potential PET-MAD, first guess at the structure, which DFT may not use (11 atoms): 11 s on 4 vCPUs (AMD EPYC).", "r²SCAN single point, 2 runs (11 atoms): 20 s (80 k-points, light settings) and 29 s (24 k-points, spin-polarised) on 4 vCPUs (AMD EPYC).", "r²SCAN single point, 16 runs (spin-polarised, light settings): from 11 s (11 atoms, 100 k-points) to 75 s (22 atoms, 50 k-points) on 16 vCPUs, summing to 8.5 min.", "r²SCAN relaxation, 3 runs (spin-polarised): from 31 s (11 atoms, 200 k-points, 2 steps) to 82 s (22 atoms, 100 k-points, 4 steps) on 16 vCPUs (AMD EPYC), summing to 2.6 min.", "r²SCAN single point with band energies, 2 runs (22 atoms, 100 k-points, spin-polarised): 92 s (bands at 42 k-points) and 2.3 min (bands at 92 k-points) on 16 vCPUs (AMD EPYC).", "Together these used 4.0 vCPU-hours."]}}